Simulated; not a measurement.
{"reaction": "Mn(EtCp)2 + H2O → Mn(EtCp)(OH) + EtCpH", "what": "Exchange of EtCp in bis(ethylcyclopentadienyl)manganese with H2O, in the gas", "ligands": {"EtCp": "ethylcyclopentadienyl", "OH": "hydroxo"}, "about": "Each species is calculated as one uncharged molecule in vacuum, in its lowest form found, whatever its form in a real solid, liquid or vapour. Molecules are chosen to fill series, and some have never been made.", "series": ["Exchange of EtCp in M(EtCp)2 with H2O, in the gas", "Exchange of X in MnX2 with H2O, in the gas", "Exchange of EtCp in Mn(EtCp)2 with a co-reactant, in the gas"], "method": {"program": "The DFT code, in Gaussian basis sets, with all electrons and scalar relativity (X2C).", "structures": "Shapes, conformers and spins were searched with the learned potential OrbMol-v2. The lowest few of each spin were then relaxed in PBE0-D3(BJ), which also gave the harmonic vibrations. That used x2c-TZVPPall on C and H, and the energies' basis on other atoms.", "energies": "Single points on those structures, each with a search for lower electronic states, in x2c-TZVPPall (quadruple zeta from K on) with added diffuse functions, and with no counterpoise correction. Open shells are unrestricted, and so is a singlet where that lowers it. Each species has the spin that is lowest in ωB97M-V, which is the main method. ωB97M(2) is a double hybrid. Its second-order term can fail badly for a partly filled d shell, above all in the first row.", "thermal_terms": "An ideal gas at 1 bar, of rigid rotors with PBE0-D3(BJ)'s unscaled harmonic vibrations. The entropy of modes under about 100 cm⁻¹ is damped by Grimme's formula. Only one conformer counts, so entropies and free energies of floppy molecules are rough. All the methods share these terms, and the spin–orbit shift.", "charges_and_bond_orders": "Intrinsic charges and spin populations come from the DFT code's own form of intrinsic atomic orbitals, and bond orders are Wiberg–Mayer indices in similar orbitals.", "spin_orbit_coupling": "Only degenerate radicals' first-order lowering is counted, from their PBE0 orbitals, or for a free atom from the DFT code's built-in PBE atom."}, "check_against_measurements": "This reaction counts as unchecked, as the check had too few cases like it. On 30 measured exchange enthalpies (nearly all the mean, per ligand, of replacing all of a centre's halides, methyls or hydrides with HF or water), ωB97M-V is off by a mean of 5 kJ/mol (11%), and passes the marks that were set beforehand.", "check_of_the_search": "Of 139 random reactions that were searched again, with 2.5 times the effort and other random starts, 0 of 263 species and 2 of 32 saddles came out over 4 kJ/mol lower. The largest fall in a barrier was 41 kJ/mol (13%). The reaction enthalpies moved by a mean of 0.1 kJ/mol (0.04%). That leaves out 1 whose repeat hadn't ended.", "doubts": ["Some of these results are doubtful; see the notes after them."], "products_less_reactants": {"enthalpy_at_298_K_kJ_per_mol": {"ωB97M-V": 45.2, "PBE0-D3(BJ)": 11.6, "r²SCAN-D4": 57.1, "ωB97M(2)": 153.5}, "agreement": "The 4 values agree on its sign. They span 142 kJ/mol, or 314% of ωB97M-V's.", "its_parts_kJ_per_mol": {"ωB97M-V electronic energy": 51.5, "spin–orbit shift": 0.0, "PBE0-D3(BJ) zero-point energy": -7.5, "heating to 298 K": 1.1}, "PBE0-D3(BJ)_entropy_at_298_K_J_per_mol_K": 102, "ωB97M-V_Gibbs_energy_at_1_bar_kJ_per_mol": {"298 K": 15, "500 K": -4, "700 K": -22}, "D3(BJ)_dispersion's_part_of_PBE0's_value_kJ_per_mol": 17.2}, "barrier": {"path": "One step, in the reactant's spin, in which one molecule of the co-reactant binds to the centre, and passes a hydrogen to the leaving ligand's donor atom. No other mechanism was searched, and one may be faster. No saddle in the product's spin was searched, nor the crossing to it, so the real rate may be higher or lower by powers of ten. Any complex of the two reactants isn't calculated here. Where a Lewis acid meets a base such as NH3 or H2O, the barrier from their complex can be higher by 100 kJ/mol or more.", "search": "It's the lowest found in 40 tries with the learned potential OrbMol-v2, refined in PBE0-D3(BJ). It was followed downhill to both sides in PBE0-D3(BJ) too.", "check_against_measurements": "This kind of step is unchecked, as the check had no such case. A check on 9 measured activation energies (of β-hydride elimination from alkyls of B, Al and Ga, and of the decay of SiH4, Si2H6 and GeH4) missed its marks, as only 5 gave a saddle in PBE0. With ωB97M-V added for such saddles, 9 of the same cases give one, and ωB97M-V is off by a mean of 10 kJ/mol (6.3%), and most on Si2H6, whose saddle lies under its products. Its changes between like molecules are 83% off, and too few are clear for a verdict.", "notes": ["The saddle is a doublet, and leads to products of that spin or to their complex. Reaching the sextet product needs a change of spin, and a saddle in that spin may lie lower."], "from_the_separate_reactants_to_the_saddle_without_tunnelling": {"enthalpy_at_298_K_kJ_per_mol": {"ωB97M-V": 155.2, "PBE0-D3(BJ)": 144.8, "r²SCAN-D4": 124.0, "ωB97M(2)": 183.1}, "agreement": "The 4 values agree on its sign. They span 59 kJ/mol, or 38% of ωB97M-V's.", "its_parts_kJ_per_mol": {"ωB97M-V electronic energy": 166.2, "spin–orbit shift": 0.0, "PBE0-D3(BJ) zero-point energy": -7.4, "heating to 298 K": -3.6}, "PBE0-D3(BJ)_entropy_at_298_K_J_per_mol_K": -139, "ωB97M-V_Gibbs_energy_at_1_bar_kJ_per_mol": {"298 K": 197, "500 K": 226, "700 K": 256}, "D3(BJ)_dispersion's_part_of_PBE0's_value_kJ_per_mol": -7.6}, "saddle_in_PBE0-D3(BJ)": {"imaginary_wavenumber_cm⁻¹": 1126, "breaking": [{"bond": "O–H", "length_Å": 1.3, "order": 0.35}, {"bond": "Mn–C", "length_Å": 2.94, "order": 0.03}], "forming": [{"bond": "C–H", "length_Å": 1.305, "order": 0.47}, {"bond": "Mn–O", "length_Å": 1.925, "order": 0.46}], "moving_hydrogen's_intrinsic_charge_e": 0.29, "centre's_intrinsic_charge_e": 0.97, "atoms_Å": "Mn 0.000 0.000 0.000; C -2.100 -0.753 1.915; C -2.047 -1.860 0.986; C -3.242 -2.428 0.301; C -2.939 -3.493 -0.736; C -0.723 -2.178 0.743; C 0.116 -1.382 1.607; C -0.712 -0.492 2.285; H -2.923 -0.616 2.608; H -3.786 -1.601 -0.167; H -3.922 -2.829 1.062; H -3.858 -3.862 -1.194; H -2.305 -3.096 -1.532; H -2.422 -4.347 -0.292; H -0.374 -2.950 0.074; H 1.161 -1.565 1.805; H -0.395 0.200 3.052; C 1.855 -0.667 -0.883; C 0.930 -0.223 -1.868; C 0.390 -1.042 -2.997; C -1.027 -0.673 -3.407; C 0.667 1.150 -1.592; C 1.405 1.530 -0.437; C 2.141 0.401 -0.015; H 2.231 -1.675 -0.790; H 1.058 -0.943 -3.860; H 0.428 -2.096 -2.707; H -1.076 0.347 -3.793; H -1.705 -0.733 -2.554; H -1.390 -1.339 -4.191; H 0.003 1.789 -2.153; H 1.408 2.501 0.033; H 2.757 0.349 0.870; O -1.788 0.706 -0.099; H -2.247 0.148 0.983; H -1.884 1.653 -0.198"}}, "rates": {"method": "Transition-state theory for this one path, with no tunnelling or recrossing, for a free precursor molecule in 100 Pa of the co-reactant. It's capped where the step or its reverse would outrun the collisions of hard spheres 5 Å across. Where the two bind by over about 90 kJ/mol, most of the precursor can be held as their complex, and reacts more slowly than this. No saddle in the product's spin was searched, nor the crossing to it, so the real rate may be higher or lower by powers of ten. It's the forward rate alone, in the high-pressure limit, so a small molecule at a reactor's pressure can be far slower, and a surface far faster. The rates aren't checked against measurements, and an error of 10 kJ/mol changes one 8-fold at 300 °C. The methods share their entropies, whose error can be tenfold too, and isn't in the spread.", "200 °C": {"log10_of_the_rate_per_s": {"ωB97M-V": -14.6, "PBE0-D3(BJ)": -13.4, "r²SCAN-D4": -11.1, "ωB97M(2)": -17.6}, "spread_across_methods_in_powers_of_ten": 6.5, "in_ωB97M-V": {"set_by": "the saddle", "ΔH_kJ_per_mol": 156, "log10_of_the_prefactor_of_exp(−ΔH/RT)_per_s": 2.6}}, "300 °C": {"log10_of_the_rate_per_s": {"ωB97M-V": -11.5, "PBE0-D3(BJ)": -10.6, "r²SCAN-D4": -8.7, "ωB97M(2)": -14.1}, "spread_across_methods_in_powers_of_ten": 5.4, "in_ωB97M-V": {"set_by": "the saddle", "ΔH_kJ_per_mol": 157, "log10_of_the_prefactor_of_exp(−ΔH/RT)_per_s": 2.7}}, "400 °C": {"log10_of_the_rate_per_s": {"ωB97M-V": -9.4, "PBE0-D3(BJ)": -8.6, "r²SCAN-D4": -7.0, "ωB97M(2)": -11.6}, "spread_across_methods_in_powers_of_ten": 4.6, "in_ωB97M-V": {"set_by": "the saddle", "ΔH_kJ_per_mol": 158, "log10_of_the_prefactor_of_exp(−ΔH/RT)_per_s": 2.8}}}, "species": [{"species": "Mn(EtCp)2", "name": "bis(ethylcyclopentadienyl)manganese", "formula": "C14H18Mn", "spin": "doublet", "⟨S²⟩_in_ωB97M-V": 0.759, "spins_tried": ["doublet", "quartet", "sextet"], "electronic_energies_of_other_low_spins_over_this_one_kJ_per_mol": {"sextet": {"ωB97M-V": 9.0, "PBE0-D3(BJ)": -19.6, "r²SCAN-D4": 35.3, "ωB97M(2)": 118.3}}, "starts_relaxed": {"by the learned potential": 106, "by DFT, until clearly higher": 7}, "in_PBE0-D3(BJ)": {"bonds_to_the_centre": [{"ligand": "EtCp", "count": 2, "binds": "by 5 of its 5 possible donor atoms", "distances_Å": {"Mn–C": [2.065, 2.086, 2.098, 2.141, 2.164]}, "sum_of_those_bonds'_orders": 1.44, "ligand's_intrinsic_charge_e": -0.42}], "angles_degrees": {"EtCp–Mn–EtCp": [180]}, "centre's_charge_e": {"intrinsic": 0.84, "Bader": 0.93}, "centre's_intrinsic_spin_population": 1.07, "dipole_moment_D": 0.92, "highest_filled_level_eV": -5.17, "orbital_gap_eV": 4.13, "zero_point_energy_kJ_per_mol": 741.3, "entropy_at_298_K_J_per_mol_K": 495, "strongest_harmonic_infrared_bands_[cm⁻¹,km/mol]": [[809, 41], [878, 26], [3033, 51], [3051, 43], [3126, 111]], "atoms_Å": "Mn 0.000 0.000 0.000; C -1.557 -0.311 1.435; C -1.653 -1.321 0.452; C -2.833 -1.621 -0.415; C -3.822 -0.477 -0.548; C -0.413 -2.010 0.435; C 0.442 -1.435 1.418; C -0.275 -0.372 2.035; H -2.320 0.419 1.660; H -3.349 -2.498 -0.006; H -2.479 -1.923 -1.405; H -4.630 -0.737 -1.234; H -4.275 -0.229 0.414; H -3.331 0.423 -0.923; H -0.171 -2.839 -0.213; H 1.441 -1.758 1.662; H 0.088 0.275 2.818; C 1.280 0.208 -1.705; C -0.003 0.686 -2.051; C -0.874 0.198 -3.164; C -0.533 -1.196 -3.660; C -0.323 1.728 -1.142; C 0.768 1.900 -0.244; C 1.763 0.947 -0.596; H 1.790 -0.617 -2.177; H -1.917 0.233 -2.840; H -0.798 0.906 -3.998; H -0.567 -1.921 -2.844; H 0.468 -1.232 -4.093; H -1.236 -1.517 -4.431; H -1.242 2.296 -1.144; H 0.836 2.633 0.545; H 2.716 0.807 -0.110"}}, {"species": "H2O", "name": "water", "formula": "H2O", "smiles": "O", "spin": "singlet"}, {"species": "Mn(EtCp)(OH)", "name": "(ethylcyclopentadienyl)(hydroxo)manganese", "formula": "C7H10MnO", "spin": "sextet", "⟨S²⟩_in_ωB97M-V": 8.758, "spins_tried": ["doublet", "quartet", "sextet"], "starts_relaxed": {"by the learned potential": 50, "by DFT, until clearly higher": 7}, "in_PBE0-D3(BJ)": {"bonds_to_the_centre": [{"ligand": "EtCp", "count": 1, "binds": "by 5 of its 5 possible donor atoms", "distances_Å": {"Mn–C": [2.312, 2.312, 2.353, 2.356, 2.394]}, "sum_of_those_bonds'_orders": 0.64, "ligand's_intrinsic_charge_e": -0.73}, {"ligand": "OH", "count": 1, "distances_Å": {"Mn–O": 1.842}, "bond_order": 0.66, "relaxed_force_constant_N_per_m": 291, "ligand's_intrinsic_charge_e": -0.64}], "angles_degrees": {"EtCp–Mn–O": [164]}, "centre's_charge_e": {"intrinsic": 1.37, "Bader": 1.31}, "centre's_intrinsic_spin_population": 4.75, "dipole_moment_D": 1.45, "highest_filled_level_eV": -5.89, "orbital_gap_eV": 4.6, "zero_point_energy_kJ_per_mol": 398.2, "entropy_at_298_K_J_per_mol_K": 447, "strongest_harmonic_infrared_bands_[cm⁻¹,km/mol]": [[560, 162], [655, 85], [793, 105], [3040, 46], [3957, 63]], "atoms_Å": "Mn 0.000 0.000 0.000; C 1.785 -1.025 1.146; C 1.431 -1.917 0.105; C 2.311 -2.352 -1.024; C 1.693 -2.149 -2.401; C 0.094 -2.326 0.343; C -0.368 -1.697 1.526; C 0.680 -0.886 2.024; H 2.746 -0.543 1.254; H 3.256 -1.806 -0.961; H 2.563 -3.410 -0.894; H 0.760 -2.708 -2.502; H 2.368 -2.487 -3.190; H 1.467 -1.095 -2.581; H -0.474 -3.015 -0.265; H -1.338 -1.833 1.981; H 0.654 -0.295 2.927; O -0.379 1.231 -1.316; H -0.823 2.065 -1.180"}}, {"species": "EtCpH", "name": "1-ethylcyclopentadiene", "formula": "C7H10", "smiles": "CCC1=CC=CC1", "spin": "singlet"}], "notes_on_the_results": {"doubts": ["Without the double hybrid the functionals' values of the reaction energy still span 46 kJ/mol, and no CCSD(T) decides between them.", "The reaction energy by ωB97M(2) lies 96 kJ/mol outside the range of ωB97M-V, PBE0-D3(BJ) and r²SCAN-D4. Either side may be wrong, as where one determinant describes a species badly.", "The methods disagree on the spin of Mn(EtCp)2: the sextet is lower in PBE0-D3(BJ). Every value is for the doublet."]}, "run_times": ["search over shapes, conformers and spins, with the learned potential OrbMol-v2, 4 runs (3 to 33 atoms): 13 to 598 s each on 4 vCPUs (AMD EPYC).", "PBE0-D3(BJ) relaxations and vibrations, in the DFT code (33 atoms): 2,796 s on 16 vCPUs (AMD EPYC).", "single points in four functionals, with PBE0's charges and bond orders, in the DFT code, 3 runs (33 to 36 atoms): 215 to 754 s each on 16 vCPUs (AMD EPYC).", "PBE0-D3(BJ) relaxations and vibrations, in the DFT code (3 atoms): 7 s on 4 vCPUs (AMD EPYC).", "single points in four functionals, with PBE0's charges and bond orders, in the DFT code (3 atoms): 13 s on 4 vCPUs (AMD EPYC).", "PBE0-D3(BJ) relaxations and vibrations, in the DFT code, 2 runs (17 to 19 atoms): 26 to 1,335 s each on 8 vCPUs (AMD EPYC).", "single points in four functionals, with PBE0's charges and bond orders, in the DFT code, 2 runs (17 to 19 atoms): 40 to 123 s each on 8 vCPUs (AMD EPYC).", "search for the saddle point, with the learned potential OrbMol-v2 (36 atoms): 1,326 s on 4 vCPUs (AMD EPYC).", "PBE0-D3(BJ) saddle search and vibrations, in the DFT code (36 atoms): 3,823 s on 16 vCPUs (AMD EPYC)."]}